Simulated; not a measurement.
{"formula": "Zr2Ta2Ru", "space_group": "I4/mmm", "property": "Mössbauer parameters", "of": {"nucleus": "99Ru"}, "method": {"name": "r²SCAN", "program": "dft", "known_error": "In our tests its isomer shifts missed 11 measured ones by 0.06 mm/s on average, of a range of 1.9."}, "notes": ["The parameters are for atoms at rest. Velocities are for the γ ray of 89.4 keV. The coupling is eQVzz, for the excited level's tabulated quadrupole moment Q of +231 mb (Stone, IAEA, INDC(NDS)-0833, 2021).", "The isomer shift is against Ru metal, from the density at the nucleus by a straight line that is fitted to the measured shifts of 11 sites. Four of those are complex ions, which we calculated in salts of our own choice. We haven't compared this nucleus's calculated couplings with measured ones.", "Spin–orbit coupling is left out, which can move the gradients at and beside Ta. In our tests it moved some heavy elements' by next to nothing, and Bi's in Bi₂Se₃ by over half."], "values": {"sites": {"Ru": {"isomer_shift_mm_per_s": -0.07, "quadrupole_coupling_mm_per_s": -0.37, "Vzz_1e21_V_per_m2": -4.81, "asymmetry": 0, "Vzz_axis": "along c"}}}, "structure": {"cell": {"a": 3.321, "c": 16.891}, "sites": [["Zr", "4e", 0, 0, 0.4049], ["Ta", "4e", 0, 0, 0.2061], ["Ru", "2a", 0, 0, 0]], "relaxed_in": "r²SCAN", "starting_structure": "a calculated one from the Alexandria database"}, "ground_state": {"method": "r²SCAN", "program": "dft", "energy_above_hull_meV_per_atom": 86, "magnetic_order": "none"}, "notes_on_the_results": {"notes": ["By Löwdin's projections, Ru's d orbitals hold 7.45 electrons, and dxy + dx²−y² − (dxz + dyz)/2 − dz² is 0.00, with z along the axis of Vzz. These counts move charge from anions to cations, so they compare only between sites with like neighbours, and to about 0.03 electron. A positive imbalance makes Vzz more positive, but uneven p orbitals, which aren't counted, often outweigh it."]}, "run_times": {"this_property": ["r²SCAN single point with electric field gradients (5 atoms, 5,400 k-points): 12 s on 16 vCPUs (AMD EPYC).", "r²SCAN single point with electric field gradients (5 atoms, 2,048 k-points): 14 s on 4 vCPUs (AMD EPYC).", "r²SCAN single point (5 atoms, 1,125 k-points): 13 s on 4 vCPUs (AMD EPYC).", "Together these used 5.0 vCPU-minutes."]}}